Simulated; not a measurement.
{"molecule": "YCl3(thf)", "what": "The cross section and rate for the ionisation of trichloro(tetrahydrofuran)yttrium by electrons, with its polarisability, in the gas", "formula": "C4H8Cl3OY", "ligands": {"thf": "tetrahydrofuran"}, "about": "Each species is calculated as one molecule in vacuum, in its lowest form found. Molecules are chosen to fill series, and some have never been made.", "series": ["The ions of MCl3(thf), in the gas", "The ions of YCl3L (L neutral), in the gas"], "method": {"structure": "The lowest form found of the neutral, a singlet, from starts that the learned potential OrbMol-v2 proposed. It was relaxed in ωB97X-D3(BJ), in PySCF.", "cross_section": "The binary-encounter-Bethe (BEB) model of Kim and Rudd (Phys. Rev. A 50, 3954), a formula with no fitted constant, on the binding and kinetic energies of Hartree–Fock orbitals from PySCF 2.15.1. Those are in def2-TZVP. The level with the largest share (94%) of the orbital that ωB97X-D3(BJ)'s ion lacks is moved to ωB97M-V's vertical ionisation energy, as is any that lies above that, and the others keep Hartree–Fock's energies, which are often too deep. The rates depend strongly on those levels, so they're rougher than the peak. It's the total over all the ions that a collision gives, but leaves out excitation followed by autoionisation. Orbitals of like energies are listed together. Atoms beyond Ne have that basis uncontracted, and SBKJC core potentials, after Huo and Kim (Chem. Phys. Lett. 319, 576). Ionisation from those cores is left out.", "on_G₀W₀'s_levels": "The same sum, on ωB97X-D3(BJ)'s orbitals in that basis, with their binding energies from PySCF's G₀W₀ (density-fitted, by analytic continuation), and with no level moved. Each estimates a band of the photoelectron spectrum, without spin–orbit coupling, though beyond about 20 eV a real band often breaks up into satellites. Levels that DFT puts deeper than 40 eV only keep DFT's energies, and are marked so. A level's make-up is Löwdin's, in the free atoms' orbitals.", "dipole_and_polarisability": "ωB97M-V without its VV10 term, in PySCF, with all electrons in x2c-TZVPPall and diffuse functions. The polarisability is the electronic part alone, from the dipole in small static fields."}, "checks_against_measurements": ["On 1 measured peak cross section of a transition metal's compound, BEB on Hartree–Fock's levels is off by 0.30 Å² (2.0%), but that is too few to judge. BEB on G₀W₀'s levels is off by 9.7%.", "The rates, and the cross sections away from the peak, aren't checked.", "On 23 measured first photoelectron bands of transition metals' compounds (mostly closed shells), G₀W₀ is off by a mean of 0.25 eV (2.6%) and at most 0.7 eV, which passes the limit of 5% that was set beforehand. Their deeper levels aren't checked.", "On 16 measured polarisabilities (of hydrides, halides, three metallocenes and OsO4), ωB97M-V is off by a mean of 0.31 Å³ (3.6%), which passes the limit of 6% that was set beforehand, as do its trends. It had no case like this one, so this counts as unchecked."], "vertical_ionisation_energy_eV": {"ωB97M-V": 10.73, "PBE0-D3(BJ)": 10.11, "r²SCAN-D4": 9.74, "B2GP-PLYP-D3(BJ)": 10.58}, "Hartree–Fock_orbitals_[binding_eV,kinetic_eV,electrons]": [[11.6, 22.7, 2, "moved to the ionisation energy"], [11.9, 22.3, 10], [12.6, 24.2, 4], [13.0, 23.1, 2], [13.5, 48.7, 2], [14.2, 30.2, 2], [14.6, 36.7, 2], [15.0, 34.8, 2], [15.8, 46.8, 2], [16.9, 38.2, 2], [17.6, 27.8, 2], [17.9, 43.1, 2], [20.3, 34.9, 4], [23.4, 37.5, 2], [23.7, 41.4, 2], [27.8, 16.7, 4], [28.1, 14.7, 2], [28.6, 40.0, 2], [30.3, 40.8, 2], [36.1, 38.8, 2], [36.5, 34.6, 4], [39.7, 64.3, 2], [61.5, 24.4, 2], [307.6, 436.0, 8], [561.7, 794.4, 2]], "BEB_cross_section_Å²": {"12 eV": 0.217, "15 eV": 2.92, "20 eV": 8.18, "30 eV": 15.6, "50 eV": 22.0, "70 eV": 23.5, "100 eV": 22.9, "200 eV": 18.2, "500 eV": 10.7, "1000 eV": 6.46}, "its_peak": {"eV": 76, "Å²": 23.5}, "BEB_rate_coefficient_for_Maxwellian_electrons_m³_per_s": {"kT = 2 eV": {"value": 3.8e-16, "with_the_methods'_highest_and_lowest_ionisation_energies": [3.8e-16, 4.6e-16]}, "kT = 3 eV": {"value": 3.8e-15, "with_the_methods'_highest_and_lowest_ionisation_energies": [3.8e-15, 4.2e-15]}, "kT = 5 eV": {"value": 2.8e-14, "with_the_methods'_highest_and_lowest_ionisation_energies": [2.8e-14, 3e-14]}, "kT = 10 eV": {"value": 1.6e-13, "with_the_methods'_highest_and_lowest_ionisation_energies": [1.6e-13, 1.6e-13]}}, "on_G₀W₀'s_levels": {"G₀W₀_levels_[binding_eV,kinetic_eV,electrons,make-up]": [[11.0, 23.4, 4, "97% Cl 3p"], [11.2, 22.7, 8, "93% Cl 3p"], [11.7, 24.2, 4, "85% Cl 3p"], [12.1, 51.3, 2, "51% O 2p, 23% H 1s"], [12.2, 23.6, 2, "87% Cl 3p"], [13.6, 30.6, 2, "52% C 2p, 46% H 1s"], [13.7, 38.7, 2, "79% C 2p"], [14.1, 35.6, 2, "73% C 2p, 22% H 1s"], [14.4, 48.8, 2, "41% C 2p, 39% O 2p"], [15.7, 37.0, 2, "48% C 2p, 26% H 1s"], [16.4, 28.8, 2, "64% C 2p, 29% H 1s"], [16.6, 43.5, 2, "40% C 2p, 33% O 2p"], [18.5, 36.1, 2, "43% C 2p, 27% O 2p"], [18.6, 31.0, 2, "56% C 2p, 20% O 2p"], [21.2, 39.5, 2, "31% C 2p, 29% C 2s"], [21.3, 41.7, 2, "32% C 2s, 28% C 2p"], [23.4, 15.9, 6, "89% Cl 3s"], [25.4, 41.5, 2, "52% C 2s, 20% H 1s"], [26.4, 42.3, 2, "53% C 2s"], [32.6, 46.6, 2, "68% Y 4p"], [32.9, 34.9, 4, "96% Y 4p"], [34.2, 56.1, 2, "43% O 2s, 29% Y 4p"], [54.5, 24.5, 2, "98% Y 4s", "DFT's"], [281.6, 435.5, 8, "99% C 1s", "DFT's"], [525.3, 793.8, 2, "100% O 1s", "DFT's"]], "BEB_cross_section_Å²": {"12 eV": 0.67, "15 eV": 4.2, "20 eV": 10.2, "30 eV": 18.6, "50 eV": 25.3, "70 eV": 26.7, "100 eV": 25.8, "200 eV": 20.2, "500 eV": 11.8, "1000 eV": 7.1}, "its_peak": {"eV": 72, "Å²": 26.7}, "BEB_rate_coefficient_for_Maxwellian_electrons_m³_per_s": {"kT = 2 eV": 5.7e-16, "kT = 3 eV": 5.2e-15, "kT = 5 eV": 3.6e-14, "kT = 10 eV": 1.9e-13}, "agreement": "Its first level, at 10.90 eV, is 1% above ωB97M-V's vertical ionisation energy without its spin–orbit shift. Its peak is 13% above that on Hartree–Fock's levels, and its rate at kT = 3 eV is 36% above theirs."}, "in_ωB97M-V": {"dipole_moment_D": 7.36, "mean_polarisability_Å³": 19.2}, "atoms_in_ωB97X-D3(BJ)_Å": "Y 0.000 0.000 0.000; Cl -1.039 0.001 -2.235; Cl 1.329 -1.943 0.720; Cl -0.971 1.356 1.812; C 3.182 2.962 -1.423; C 3.807 2.434 -0.127; C 2.615 1.818 0.592; O 1.726 1.379 -0.482; C 2.190 1.866 -1.776; H 2.655 3.912 -1.241; H 3.918 3.124 -2.223; H 4.563 1.664 -0.348; H 4.285 3.219 0.476; H 2.862 0.937 1.203; H 2.057 2.544 1.202; H 1.308 2.198 -2.340; H 2.664 1.024 -2.304", "run_times": ["ωB97X-D3(BJ) relaxations of a neutral species, with its vibrations, and its single points in four functionals and with spin–orbit coupling, and its ions at that structure, its Hartree–Fock orbitals and its dipole in small fields, in PySCF (17 atoms): 1,871 s on 8 vCPUs (AMD EPYC).", "ωB97X-D3(BJ) single points of a neutral and its cation, with the neutral's Hartree–Fock orbitals and G0W0 levels, in PySCF (17 atoms): 331 s on 8 vCPUs (AMD EPYC)."]}